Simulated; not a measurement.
{"material": "amorphous Al₈₈Si₁₂ oxynitride with 16% N", "family": "amorphous high-κ oxides", "design": {"base": "Al", "second": "Si", "second_percent": 12, "third": null, "third_percent": 0, "fourth": null, "fourth_percent": 0, "nitrogen": 16}, "nominal_atomic_percent": {"Al": 36.0, "N": 9.45, "O": 49.64, "Si": 4.91}, "method": "One cell of this glass, which learned potentials quenched from the melt and DFT then relaxed. One cell's values scatter about the glass's. Springs kept the hot anions from pairing. So fast a quench leaves more disorder than a real glass has, and the composition may really crystallise or unmix. VASP then calculated the cells in r²SCAN+rVV10 at one k-point, without spin. A cell counts as relaxed if no force is over 0.15 eV/Å. A learned potential proposes how the ions follow a strain or a field, and directions in which it slides are pinned. That can leave one cell's modulus a fifth too high. The moduli are Voigt's averages, an upper bound. Neighbours are counted within 1.32 times the cation's usual distance to its three nearest anions, and their means are over the cations. The mean bond length averages each kind of bond's median. The formation energy is from the elements' crystals and molecules, whose runs had their own cutoff and k-meshes, with no correction. The electrons' responses are plain r²SCAN's. The spectrum is of independent electrons on a finer mesh, with the empty bands raised by HSE06's shift. Tauc's line is fitted where α is 30,000 to 200,000 per cm, and no gap is given where it ends well below the cells' lowest transitions. The index is at 633 nm, from ε∞ in a finite field, with that spectrum's dispersion.", "check_against_measurements": {"summary": "Against measurements on dense films and bulk glasses of oxides and oxynitrides, this method's mean error, and its root-mean-square error in a change, were: density 1% low and 5% (45 cases); Young's modulus 18% low and 21% (29 cases); index 1% high and 3% (34 cases); dielectric constant κ 3% low and 37% (76 cases); Tauc gap 13% low and 23% (31 cases, and 1 with no value). Over amorphous materials of all sorts, they were 1% high and 2% for 50 bond lengths, and 1% high and 13% for 53 coordination numbers. No formation energy or thermal conductivity was compared.", "properties": {"density": {"bar": "met", "least_change_taken_as_resolved": "12%"}, "Young's modulus": {"bar": "missed, with an error in a change of 21% (23% among films), against a bar of 11% and 64% for predicting no change", "least_change_taken_as_resolved": "26%"}, "refractive index": {"bar": "missed, with an error in a change of 4.1% among films, against a bar of 3.5% and 19% for predicting no change", "least_change_taken_as_resolved": "7%"}, "dielectric constant κ": {"bar": "missed, with an error in a change of 37% (45% among films), against a bar of 15% and 90% for predicting no change", "least_change_taken_as_resolved": "57%"}, "Tauc gap": {"bar": "missed, with an error in a change of 23%, against a bar of 9% and 39% for predicting no change", "least_change_taken_as_resolved": "26%"}, "mean bond length": {"bar": "missed, with an error in a change of 2.7% among films, against a bar of 2% and 22% for predicting no change", "least_change_taken_as_resolved": "4%"}, "mean coordination number": {"bar": "missed, with an error in a change of 13% (15% among films), against a bar of 10% and 69% for predicting no change", "least_change_taken_as_resolved": "17%"}}}, "atoms_in_the_cell": {"Al": 36, "N": 10, "O": 49, "Si": 5}, "density_g_per_cm3": 2.836, "youngs_modulus_gpa": 151.198, "mean_coordination": 4.244, "mean_bond_length_angstrom": 1.792, "formation_energy_ev_per_atom": -2.804, "bulk_modulus_gpa": 117.0, "shear_modulus_gpa": 58.85, "failures": [], "structure_from_the_learned_potential": {"cubic_cell_side_angstrom": 10.606, "positions_angstrom": {"Al": [[0.776, 6.043, 1.101], [9.326, 0.283, 7.406], [4.523, 6.335, 4.014], [6.07, 0.5, 0.81], [9.745, 2.253, 9.805], [2.705, 8.795, 5.125], [1.737, 8.582, 2.559], [9.225, 1.984, 4.545], [5.845, 5.789, 1.689], [0.092, 6.82, 4.225], [0.937, 3.185, 2.782], [1.447, 6.412, 6.875], [7.642, 6.972, 4.462], [6.927, 1.588, 8.759], [1.048, 3.721, 7.79], [4.922, 2.485, 7.114], [3.126, 4.165, 2.14], [3.15, 0.987, 1.757], [7.845, 9.251, 9.593], [7.064, 8.509, 1.873], [9.602, 7.946, 1.618], [8.54, 3.483, 7.321], [1.779, 2.786, 0.301], [2.637, 8.485, 0.166], [4.115, 5.342, 7.147], [7.459, 0.716, 2.898], [4.572, 8.926, 2.425], [2.626, 3.911, 5.484], [1.133, 0.914, 6.174], [10.518, 0.469, 1.677], [5.346, 7.297, 10.048], [9.898, 4.555, 5.349], [10.483, 8.014, 9.183], [1.084, 0.112, 9.366], [6.176, 4.55, 9.044], [3.808, 0.71, 9.376]], "N": [[3.871, 8.061, 3.909], [3.75, 7.905, 9.457], [1.302, 1.62, 1.869], [1.39, 4.369, 1.348], [6.268, 10.06, 2.32], [8.736, 1.876, 8.33], [2.372, 4.909, 7.34], [5.586, 7.651, 1.274], [2.524, 0.029, 5.35], [2.989, 9.635, 1.66]], "O": [[6.589, 2.986, 9.988], [7.001, 0.174, 9.924], [0.242, 7.111, 7.814], [9.208, 0.973, 2.822], [10.467, 6.612, 2.519], [7.633, 10.421, 6.857], [8.976, 3.049, 0.534], [4.283, 5.374, 2.469], [6.72, 8.044, 8.9], [5.08, 1.351, 8.432], [4.032, 1.156, 3.292], [0.128, 9.306, 1.976], [6.873, 1.871, 1.644], [8.55, 3.361, 5.548], [4.451, 0.592, 0.362], [7.59, 4.652, 8.123], [7.06, 4.521, 1.643], [10.309, 3.339, 3.974], [2.401, 3.672, 3.727], [5.373, 6.395, 7.682], [5.625, 5.583, 10.35], [6.616, 2.16, 6.809], [10.226, 7.024, 0.084], [3.02, 10.161, 8.315], [8.288, 8.711, 0.606], [2.048, 7.259, 1.315], [0.936, 5.652, 5.25], [1.486, 2.652, 6.379], [4.988, 8.866, 7.161], [10.146, 4.322, 7.137], [10.33, 0.689, 10.472], [0.513, 0.343, 7.747], [6.266, 6.28, 3.639], [2.267, 1.373, 9.82], [1.165, 8.236, 4.273], [5.264, 0.339, 5.492], [4.855, 3.963, 7.973], [8.275, 7.954, 3.025], [7.093, 7.64, 6.009], [3.917, 2.472, 5.683], [2.641, 7.902, 6.755], [9.154, 6.138, 4.836], [1.189, 9.037, 9.863], [9.29, 9.316, 8.646], [4.013, 5.259, 5.357], [3.469, 2.811, 1.086], [10.003, 0.848, 5.673], [7.502, 1.208, 4.552], [0.64, 3.189, 9.443]], "Si": [[3.576, 8.674, 7.973], [6.75, 0.765, 5.922], [7.42, 3.22, 0.826], [3.856, 0.958, 4.864], [6.175, 7.756, 7.297]]}}, "structure_relaxed_by_dft": {"cubic_cell_side_angstrom": 10.603, "positions_angstrom": {"Al": [[0.765, 6.03, 1.102], [9.325, 0.283, 7.4], [4.54, 6.327, 4.024], [6.068, 0.498, 0.811], [9.746, 2.257, 9.799], [2.72, 8.792, 5.115], [1.689, 8.598, 2.536], [9.214, 1.986, 4.537], [5.841, 5.791, 1.696], [0.097, 6.819, 4.224], [0.942, 3.177, 2.785], [1.454, 6.408, 6.868], [7.647, 6.973, 4.459], [6.92, 1.588, 8.755], [1.05, 3.72, 7.784], [4.918, 2.485, 7.11], [3.128, 4.166, 2.139], [3.149, 0.984, 1.754], [7.844, 9.254, 9.586], [7.057, 8.507, 1.877], [9.588, 7.942, 1.609], [8.529, 3.484, 7.313], [1.778, 2.783, 0.308], [2.636, 8.478, 0.168], [4.121, 5.337, 7.14], [7.448, 0.716, 2.905], [4.561, 8.917, 2.439], [2.63, 3.911, 5.48], [1.13, 0.915, 6.166], [10.501, 0.482, 1.671], [5.351, 7.3, 10.054], [9.895, 4.55, 5.341], [10.475, 8.005, 9.182], [1.079, 0.105, 9.361], [6.172, 4.552, 9.042], [3.803, 0.71, 9.374]], "N": [[3.924, 8.06, 3.949], [3.753, 7.899, 9.457], [1.303, 1.615, 1.875], [1.394, 4.363, 1.355], [6.259, 10.058, 2.328], [8.736, 1.878, 8.324], [2.378, 4.906, 7.344], [5.58, 7.651, 1.281], [2.516, 0.029, 5.333], [2.977, 9.625, 1.669]], "O": [[6.583, 2.987, 9.982], [6.997, 0.175, 9.919], [0.252, 7.105, 7.81], [9.198, 0.981, 2.821], [10.462, 6.622, 2.52], [7.626, 10.418, 6.871], [8.976, 3.053, 0.528], [4.279, 5.383, 2.473], [6.718, 8.048, 8.899], [5.077, 1.35, 8.43], [4.035, 1.162, 3.288], [0.101, 9.315, 1.964], [6.879, 1.869, 1.642], [8.534, 3.363, 5.54], [4.45, 0.58, 0.363], [7.588, 4.65, 8.124], [7.051, 4.524, 1.64], [10.309, 3.339, 3.977], [2.406, 3.669, 3.728], [5.377, 6.396, 7.658], [5.628, 5.588, 10.341], [6.617, 2.163, 6.815], [10.213, 7.015, 0.08], [3.013, 10.156, 8.313], [8.273, 8.705, 0.602], [2.03, 7.259, 1.312], [0.942, 5.651, 5.246], [1.495, 2.65, 6.38], [4.99, 8.87, 7.161], [10.144, 4.306, 7.123], [10.315, 0.688, 10.465], [0.514, 0.337, 7.739], [6.279, 6.268, 3.637], [2.26, 1.353, 9.839], [1.178, 8.23, 4.256], [5.258, 0.341, 5.495], [4.856, 3.963, 7.974], [8.274, 7.952, 3.025], [7.111, 7.655, 6.006], [3.915, 2.469, 5.682], [2.646, 7.898, 6.748], [9.158, 6.138, 4.832], [1.188, 9.028, 9.857], [9.292, 9.308, 8.64], [4.012, 5.252, 5.354], [3.472, 2.81, 1.083], [9.995, 0.849, 5.668], [7.502, 1.199, 4.562], [0.651, 3.179, 9.437]], "Si": [[3.575, 8.669, 7.971], [6.743, 0.765, 5.929], [7.416, 3.22, 0.824], [3.851, 0.958, 4.859], [6.181, 7.761, 7.293]]}}, "run_times": ["melt and quench on the learned potential PET-MAD-S 1.6 (with VASP's single points, to correct its pressure), 6 runs (98 to 105 atoms): 2,813 to 9,979 s each on 4 vCPUs (AMD EPYC, Intel Xeon).", "r²SCAN+rVV10 relaxation in VASP, 6 runs (98 to 105 atoms): 160 to 846 s each on 16 vCPUs (AMD EPYC, Intel Xeon).", "r²SCAN response to a field in VASP, 4 runs (98 to 105 atoms): 374 to 726 s each on 16 vCPUs (AMD EPYC, Intel Xeon).", "r²SCAN+rVV10 force constants in VASP, 4 runs (98 to 105 atoms): 400 to 557 s each on 16 vCPUs (AMD EPYC, Intel Xeon).", "r²SCAN+rVV10 elastic constants in VASP, 6 runs (98 to 105 atoms): 520 to 1,015 s each on 16 vCPUs (AMD EPYC, Intel Xeon).", "HSE06 levels in VASP, 4 runs (98 to 105 atoms): 80 to 289 s each on 16 vCPUs (AMD EPYC).", "r²SCAN optical spectrum in VASP, 4 runs (98 to 105 atoms): 233 to 455 s each on 16 vCPUs (AMD EPYC, Intel Xeon)."]}